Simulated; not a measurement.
{"formula": "C9H20N4", "space_group": "Cmc2_1", "property": "orbital make-up of the electronic states", "method": {"name": "r²SCAN+rVV10, with Löwdin's projections of the states", "program": "our DFT code", "known_error": "In our tests on 61 crystals, our DFT code and VASP agreed within 0.05 eV on a centre and 1 point on a share nine times in ten, but another choice of orbitals often changes a share by 10 to 60% of itself, and typically moves a centre by 0.1 eV, or by 0.3 for an early metal's d and 0.7 for a metal's p."}, "notes": ["Our DFT code projects the states on free atoms' orbitals, made orthogonal by Löwdin's method, and our own script averages over energy, so counts and shares are approximate.", "A shell's centre is the mean energy of the middle 80% of its filled states, over all its element's atoms, and its marks are the means around their 10% and 90% points. Its count includes its share of the bonds, so a formally empty shell has one too.", "What a shell has below the lowest energy that is counted, as in the 2s bands of N, O and F, is left out, so its count can be short.", "Energies are from the valence-band top, and states are counted down to −12 eV. A shell may have gaps between its marks, so its centre is a mean and needn't be a level. Weight in a distant band can pull a mark far out, and the centre too.", "The shares of the highest filled and the lowest empty state are means over any states that are degenerate with them. Those within 0.3 eV can differ, since a flatter band nearby can outweigh that state.", "The remaining notes are on the crystal's structure and ground state.", "r²SCAN makes azides too stable beside N₂. So an azide can seem stable though the real one would release energy by giving off N₂.", "In a crystal of molecules, the gap in r²SCAN+rVV10 was typically 35 to 45% narrower than by G₀W₀ in our tests."], "caution": "Some of these results are doubtful; see the notes after them.", "values": {"filled_shells": {"C 2p": {"electrons_per_atom": 3.0, "centre_eV": -4.68, "lower_mark_eV": -7.8, "upper_mark_eV": -2.6}, "H 1s": {"electrons_per_atom": 0.6, "centre_eV": -5.01, "lower_mark_eV": -9.0, "upper_mark_eV": -2.8}, "N 2p": {"electrons_per_atom": 3.4, "centre_eV": -4.59, "lower_mark_eV": -8.8, "upper_mark_eV": 0.0}}, "shares_within_0.3_eV_of_the_valence_band_top_percent": {"N 2p": 95, "C 2p": 2, "H 1s": 1, "the rest": 2}, "shares_within_0.3_eV_of_the_conduction_band_bottom_percent": {"N 2p": 45, "H 1s": 23, "C 2p": 6, "the rest": 26}, "shares_of_the_highest_filled_state_percent": {"N 2p": 96, "C 2p": 2, "the rest": 1}, "shares_of_the_lowest_empty_state_percent": {"H 1s": 35, "N 2p": 18, "C 2p": 7, "the rest": 40}}, "structure": {"cell": {"a": 9.436, "b": 11.067, "c": 9.773}, "sites": [["C", "4a", 0, 0.153, 0], ["C", "8b", 0.1324, 0.198, 0.0737], ["C", "8b", 0.1397, 0.3357, 0.0834], ["C", "8b", 0.1689, 0.3954, 0.9457], ["C", "8b", 0.2528, 0.3752, 0.1856], ["H", "4a", 0, 0.0541, -0.002], ["H", "4a", 0, 0.1824, 0.893], ["H", "4a", 0, 0.3505, 0.2456], ["H", "4a", 0, 0.4738, 0.144], ["H", "8b", 0.1062, 0.3594, 0.8617], ["H", "8b", 0.1338, 0.1612, 0.1778], ["H", "8b", 0.1514, 0.4928, 0.9514], ["H", "8b", 0.1436, 0.1549, 0.6498], ["H", "8b", 0.2289, 0.1669, 0.0232], ["H", "8b", 0.2336, 0.3355, 0.2861], ["H", "8b", 0.2195, 0.1199, 0.4212], ["H", "8b", 0.2458, 0.0264, 0.6951], ["N", "4a", 0, 0.2726, 0.4161], ["N", "4a", 0, 0.3201, 0.5238], ["N", "4a", 0, 0.3655, 0.6326], ["N", "4a", 0, 0.379, 0.1439]], "relaxed_in": "r²SCAN+rVV10", "starting_structure": "a measured one from the Crystallography Open Database"}, "ground_state": {"method": "r²SCAN+rVV10", "program": "our DFT code", "energy_above_hull_meV_per_atom": 129, "magnetic_order": "none"}, "notes_on_the_results": {"notes": ["The rest of the states lies in shells that aren't named, such as most elements' outer s, or in no orbital, as between the atoms. At the lowest empty state it is so large that the named shells are a poor description.", "The remaining notes are on the crystal's structure and ground state.", "Its volume ends 5% smaller than in the measured structure from which it began. The calculation leaves out thermal and zero-point expansion."]}, "run_times": {"this_property": ["Our DFT code, r²SCAN+rVV10 single point with density of states (66 atoms, 48 k-points, 384-point k-mesh for the density of states): 2.0 min on 16 vCPUs (AMD EPYC)."]}}